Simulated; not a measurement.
{"formula": "AgTaO3", "space_group": "Cmcm", "property": "dielectric response", "method": {"name": "r²SCAN perturbation theory, at 0 K", "program": "dft", "known_error": "In our tests against measurements, in r²SCAN, electronic permittivities over 5, in transition metals' compounds, were typically 16% too high (12 crystals)."}, "notes": ["The indices and the reflectance, at normal incidence, hold well below the gap and above the vibrations, and the polarisability is by Clausius and Mossotti's relation. A single permittivity is a mean over directions, and the single index and the reflectance follow from the mean electronic permittivity. The principal indices are listed lowest first, and the birefringence is their spread.", "Tensors have x along a and y in the plane of a and b, and a Born tensor is that of the atom at its site's listed position, with a row for each direction of the field. An element's sites are numbered in the structure's order.", "The listed frequencies are harmonic, at Γ and transverse, with each degenerate set given once, and a negative one is imaginary. Stability away from Γ wasn't calculated.", "The values leave out spin–orbit coupling.", "The remaining notes are on the crystal's structure and ground state.", "r²SCAN puts Cu's and Ag's filled d levels too high, so such a compound's gap is typically 0.8 to 1.5 eV too narrow, and can close."], "structure": {"cell": {"a": 7.813, "b": 7.874, "c": 7.878}, "sites": [["Ag", "4c", 0, 0.0039, 0.25], ["Ag", "4c", 0, 0.5056, 0.25], ["Ta", "8d", 0.25, 0.25, 0], ["O", "8e", 0.2136, 0, 0], ["O", "8f", 0, 0.2845, 0.0337], ["O", "8g", 0.216, 0.7445, 0.25]], "relaxed_in": "r²SCAN", "starting_structure": "a calculated one from the Open Quantum Materials Database"}, "values": {"static_permittivity": null, "electronic_permittivity": 5.97, "ionic_permittivity": null, "refractive_index": 2.44, "principal_refractive_indices": [2.438, 2.444, 2.45], "birefringence": 0.012, "reflectance_below_the_gap": 0.176, "electronic_polarisability_Å3_per_formula_unit": 9.02, "static_permittivity_tensor": null, "electronic_permittivity_tensor": [[5.95, 0, 0], [0, 6.0, 0], [0, 0, 5.98]], "born_charges_e": [{"site": "Ag1", "mean": 1.46, "tensor": [[1.48, 0, 0], [0, 1.42, 0], [0, 0, 1.48]]}, {"site": "Ag2", "mean": 1.41, "tensor": [[1.32, 0, 0], [0, 1.5, 0], [0, 0, 1.42]]}, {"site": "Ta", "mean": 8.6, "tensor": [[8.56, -0.44, -0.47], [0.52, 8.64, -0.08], [0.49, -0.14, 8.6]]}, {"site": "O1", "mean": -3.36, "tensor": [[-1.84, 0, 0], [0, -6.43, 0], [0, 0.02, -1.81]]}, {"site": "O2", "mean": -3.32, "tensor": [[-6.28, 0, 0], [0, -1.83, -0.02], [0, -0.05, -1.84]]}, {"site": "O3", "mean": -3.36, "tensor": [[-1.84, -0.14, 0], [0.1, -1.83, 0], [0, 0, -6.41]]}], "infrared_active_frequencies_cm-1": [-31, 29, 31, 45, 70, 73, 79, 109, 112, 124, 156, 194, 195, 208, 218, 219, 228, 254, 265, 281, 317, 336, 418, 502, 517, 522, 525], "permittivity_that_each_adds": null, "other_optical_frequencies_cm-1": [-36, 26, 37, 67, 69, 88, 90, 97, 102, 103, 145, 162, 212, 251, 293, 305, 306, 307, 407, 414, 416, 438, 479, 501, 577, 592, 609, 835, 888, 930], "highest_polar_longitudinal_frequency_cm-1": 772}, "ground_state": {"method": "r²SCAN", "program": "dft", "energy_above_hull_meV_per_atom": 0, "magnetic_order": "none"}, "notes_on_the_results": {"notes": ["The static permittivity is too unsure to count as a result. A vibration at Γ is imaginary, at 36i cm⁻¹, so in r²SCAN the crystal would distort, unless zero-point motion or heat holds it. The ions' response holds only at a minimum. Moving the atoms along the vibration at 36i cm⁻¹ would lower the space group to P2_1/m. From the electrons and the real vibrations alone, the static permittivity would be 1124 along a, 65.2 along b and 731 along c, with a mean of 640. That leaves out a polar vibration that came out imaginary or at zero, so a real crystal's value may be far higher for a field along that vibration's dipole.", "The lowest optical vibration's kinetic energy is 94% O, and the highest one's 100% O.", "By site, the lowest vibration's kinetic energy is 47% O3 and 47% O1.", "The structure's symmetry forbids piezoelectricity."]}, "run_times": {"this_property": ["r²SCAN DFPT Γ-point phonons, permittivity and Born charges with their ground state (20 atoms, 72 k-points, further k-points of its own for the field's response): 2.1 min on 16 vCPUs (AMD EPYC).", "r²SCAN DFPT Γ-point phonons with their ground state (20 atoms, 256 k-points): 3.1 min on 16 vCPUs (AMD EPYC).", "Together these used 83 vCPU-minutes."]}}